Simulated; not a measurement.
{"formula": "Hf2CoIrBi2", "space_group": "Pm", "property": "effective masses", "method": {"name": "r²SCAN without spin–orbit coupling or phonons, as the bare bands' conductivity masses, averaged over each edge's carriers at 300 K", "program": "The DFT code and BoltzTraP2 26.3.1", "known_error": "We have no test on the edges of a gap that may lie between d levels, whose masses depend strongly on the functional."}, "notes": ["A carrier's mass is the harmonic mean over directions.", "The distance to the next band is the least at one k-point, among the states within 0.1 eV of the edge.", "A density-of-states mass gives the effective density of states at 300 K, and can lie under the conductivity mass where a band isn't parabolic.", "Spin–orbit coupling on its heavy atoms can change the masses markedly.", "The remaining notes are on the crystal's structure and ground state.", "r²SCAN puts the magnetic metals Cr, Fe and Co too low in energy beside many of their compounds, so one that has been made can seem unstable, most of all where that element is among its competing phases.", "Without spin–orbit coupling, the gap in r²SCAN of a compound of Pb, Bi or Po can be far wider than the real one, as it is in PbTe and Bi₂Te₃."], "caution": "The crystal's structure or ground state is in some doubt; see the notes after the results.", "values": {"electron_mass_mₑ": 0.16, "electron_masses_by_direction_mₑ": {"at 12° from [101]": 0.17, "across that direction": 0.16}, "electron_density_of_states_mass_mₑ": 0.14, "effective_density_of_conduction_states_at_300_K_per_cm3": 1.3e+18, "conduction_bottom_at": "Γ", "distance_to_the_next_conduction_band_eV": 0.45, "hole_mass_mₑ": 0.62, "hole_masses_by_direction_mₑ": {"along b": 0.39, "at 5° from the normal to the bc plane": 0.56, "at 5° from c": 2.2}, "hole_density_of_states_mass_mₑ": 1.0, "effective_density_of_valence_states_at_300_K_per_cm3": 2.5e+19, "valence_top_at": "Γ", "distance_to_the_next_valence_band_eV": 0.0}, "structure": {"cell": {"a": 7.716, "b": 4.445, "c": 14.752, "beta": 99.87}, "sites": [["Hf", "1a", 0, 0, 0], ["Hf", "1a", 0.2455, 0, 0.7489], ["Hf", "1a", 0.4942, 0, 0.4927], ["Hf", "1a", 0.752, 0, 0.2505], ["Hf", "1b", 0.2485, 0.5, 0.2512], ["Hf", "1b", 0.4964, 0.5, 0.0004], ["Hf", "1b", 0.7483, 0.5, 0.7484], ["Hf", "1b", 0.9981, 0.5, 0.4925], ["Co", "1a", 0.0628, 0, 0.1884], ["Co", "1a", 0.3088, 0, 0.9377], ["Co", "1a", 0.8112, 0, 0.4326], ["Co", "1b", 0.3088, 0.5, 0.4322], ["Ir", "1a", 0.5583, 0, 0.6836], ["Ir", "1b", 0.0594, 0.5, 0.684], ["Ir", "1b", 0.5617, 0.5, 0.1876], ["Ir", "1b", 0.8113, 0.5, 0.9377], ["Bi", "1a", 0.1233, 0, 0.372], ["Bi", "1a", 0.3614, 0, 0.1215], ["Bi", "1a", 0.6107, 0, 0.8754], ["Bi", "1a", 0.869, 0, 0.6139], ["Bi", "1b", 0.1344, 0.5, 0.8771], ["Bi", "1b", 0.3693, 0.5, 0.6142], ["Bi", "1b", 0.6257, 0.5, 0.3785], ["Bi", "1b", 0.887, 0.5, 0.1294]], "relaxed_in": "r²SCAN", "starting_structure": "a calculated one from the Open Quantum Materials Database"}, "ground_state": {"method": "r²SCAN", "program": "dft", "energy_above_hull_meV_per_atom": 13, "magnetic_order": "none"}, "notes_on_the_results": {"notes": ["The remaining notes are on the crystal's structure and ground state.", "The ground state's band edges weren't searched for again with spin–orbit coupling, so its gap with that may be too wide."]}, "run_times": {"this_property": ["r²SCAN single point with band energies, 7 runs (24 atoms, 60 k-points): from 48 s (bands at 39 k-points) to 10 min (bands at 320 k-points) on 16 vCPUs (Intel Xeon), summing to 35 min.", "BoltzTraP2, band interpolation and Boltzmann transport (24 atoms, 10 bands, 711 irreducible k-points): 29 s on 4 vCPUs (AMD EPYC).", "Together these used 9.5 vCPU-hours."]}}